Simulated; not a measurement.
{"material": "amorphous C₆₁H₂₆Si₁₃ at 2.072 g/cm³", "nominal_atomic_percent": {"C": 61.0, "H": 26.0, "Si": 13.0}, "how_its_cells_were_made": "Learned potentials (NEPs) cooled 6 melts of about 123 atoms (starting temperature 3600 to 4000 K) at 8.6 to 140 K/ps, at the stated density. Of several coolings of each, the amorphous one of lowest energy was annealed by the learned potential PET-MAD. The amorphous ones were 6 from NEP89. VASP, in r²SCAN+rVV10 without spin, then relaxed each glass's atoms at 0 K. Springs hindered gas molecules from forming while it was hot. The density is an input. So fast a quench leaves far more dangling bonds than a real film has, and the composition may really crystallise or unmix.", "cell": "Number 6 of 6. One cell's values scatter about the glass's.", "atoms_in_the_cell": {"C": 75, "H": 32, "Si": 16}, "structure": {"method": "A learned potential's quench, last relaxed in r²SCAN+rVV10 by our DFT code.", "cubic_cell_side_angstrom": 10.347, "positions_angstrom": {"C": [[10.03, 7.46, 7.59], [8.8, 0.68, 3.36], [3.08, 5.58, 8.55], [7.86, 2.64, 10.03], [3.86, 1.55, 10.04], [9.7, 10.04, 1.29], [5.71, 9.64, 3.64], [7.59, 9.92, 5.21], [7.15, 6.87, 7.33], [1.62, 0.39, 0.5], [9.55, 9.17, 0.13], [9.01, 1.96, 9.24], [0.13, 3.77, 10.19], [4.84, 6.9, 1.45], [9.39, 6.31, 8.32], [2.63, 1.37, 0.57], [5.55, 7.09, 5.08], [8.59, 0.72, 8.52], [8.74, 10.1, 2.33], [6.2, 5.49, 9.77], [10.19, 2.68, 9.23], [5.79, 1.33, 1.62], [7.97, 9.46, 6.52], [1.23, 4.58, 9.95], [7.96, 0.83, 4.61], [5.2, 7.58, 2.57], [2.36, 9.87, 8.57], [5.63, 0.24, 0.78], [7.19, 2.97, 7.73], [2.28, 8.47, 6.42], [10.09, 2.38, 4.59], [3.29, 8.92, 5.56], [9.55, 4.07, 0.91], [8.34, 5.66, 2.38], [6.72, 9.12, 4.53], [4.86, 0.23, 4.36], [4.71, 0.29, 10.04], [7.94, 6.11, 8.17], [0.03, 6.08, 7.19], [0.83, 8.6, 3.85], [8.19, 3.27, 6.66], [7.35, 8.1, 6.56], [1.96, 1.96, 2.95], [9.66, 5.07, 1.87], [1.48, 9.89, 9.76], [4.28, 9.96, 5.7], [6.24, 1.95, 7.77], [4.59, 7.24, 3.93], [4.41, 7.71, 8.77], [8.29, 8.5, 10.16], [1.9, 3.49, 7.9], [7.42, 3.61, 8.96], [0.54, 0.47, 1.45], [2.01, 7.69, 3.81], [1.0, 2.36, 8.36], [4.81, 0.09, 6.9], [8.32, 3.21, 1.0], [9.95, 1.47, 3.44], [1.96, 6.4, 3.44], [0.33, 9.07, 9.56], [8.72, 0.24, 7.22], [5.75, 1.17, 6.74], [3.34, 8.28, 4.19], [2.71, 2.34, 1.69], [4.08, 5.63, 1.64], [3.23, 6.82, 9.08], [6.25, 9.34, 1.17], [7.27, 5.07, 9.01], [0.57, 8.41, 8.27], [0.66, 1.3, 2.57], [6.97, 8.48, 0.22], [2.09, 4.53, 8.8], [5.73, 8.89, 2.38], [1.73, 8.89, 7.66], [6.55, 7.98, 5.32]], "H": [[2.54, 7.17, 9.86], [4.12, 0.73, 3.74], [9.8, 6.1, 9.3], [3.47, 9.09, 3.47], [7.88, 0.18, 9.14], [4.87, 7.36, 7.85], [8.07, 6.57, 1.83], [9.39, 7.93, 6.86], [6.61, 1.34, 2.31], [9.99, 5.75, 6.24], [2.53, 1.2, 3.51], [2.37, 0.51, 8.1], [3.7, 2.03, 9.07], [1.67, 1.8, 9.03], [0.72, 1.68, 7.56], [0.12, 8.3, 4.62], [7.97, 9.35, 2.33], [8.44, 7.82, 9.35], [5.8, 1.79, 8.75], [0.3, 8.55, 2.9], [2.37, 3.32, 1.32], [0.99, 5.69, 7.44], [1.12, 9.63, 4.04], [3.15, 5.6, 1.07], [9.03, 3.77, 7.14], [2.8, 1.63, 6.21], [8.63, 2.35, 1.6], [1.36, 5.42, 0.29], [1.73, 7.63, 6.0], [7.09, 1.88, 10.23], [9.36, 3.21, 4.42], [3.8, 5.31, 7.78]], "Si": [[8.96, 1.69, 5.93], [7.61, 4.5, 5.35], [4.55, 2.52, 1.14], [3.63, 5.67, 3.5], [5.33, 4.58, 0.78], [7.13, 4.28, 2.07], [4.32, 4.33, 5.29], [2.61, 3.11, 6.22], [0.53, 5.3, 3.31], [1.34, 3.26, 4.25], [5.9, 5.79, 6.3], [6.19, 1.46, 4.93], [8.87, 6.04, 4.2], [5.67, 7.24, 10.1], [4.23, 9.59, 8.61], [6.06, 3.48, 3.99]]}}, "density": {"method": "It's an input.", "g_per_cm3": 2.07}, "pressure": {"method": "The static pressure at that density, in r²SCAN+rVV10 by our DFT code.", "known_error": "It was within 1.5 GPa of VASP's in 19 films. It depends on the quench, and isn't a prediction of a deposited film's stress.", "gpa": 3.1}, "thermal_conductivity": {"method": "Calculated by the harmonic theory of Allen and Feldman, in r²SCAN+rVV10 without spin, by our plane-wave PAW DFT code. That relaxed the cell's atoms again at its volume, to 0.003 eV/Å, and found its force constants by perturbation theory, at 500 eV and the k-point (¼, ¼, ¼). They were interpolated to 4×4×4 wavevectors. The long-ranged forces of the Born charges are left out in this cell, where the filled and empty levels at that k-point, which may be a defect's, lie within 0.5 eV, and the levels there are smeared by 0.05 eV. A mode's diffusivity sums its couplings to the others by the heat flux, and we gave that sum's delta function a Gaussian's standard deviation of 2.2 meV, which is four spacings of the lower half of the modes. The modes have Bose–Einstein statistics, and the structure is frozen at every temperature. Anharmonicity, the long free paths of sound waves, any electrons' heat and a film's interfaces are left out.", "known_error": "It failed its check, and can read far too low. For 17 films of silicon nitride, silicon and carbon at room temperature, it gave a median 0.7 of the measured value, and 0.4 to 1.0 for eight in ten. It told them apart no better than one constant does. Hydrogenated silicon came out at a third of the measured value, and a bulk diamond-like carbon at under a tenth. Three carbon films read 0.8 to 1.5 at room temperature, and 0.4 to 0.9 at 100 K.", "cautions": ["Some of these results are doubtful; see the notes after them."], "at_300_k_w_per_m_k": 0.963, "along_x_y_and_z_at_300_k_w_per_m_k": [1.0, 0.848, 1.04], "by_temperature_w_per_m_k": {"100 K": 0.376, "150 K": 0.582, "200 K": 0.744, "250 K": 0.868, "300 K": 0.963, "400 K": 1.09, "500 K": 1.17, "600 K": 1.23}, "notes_on_the_results": {"cautions": ["In this cell, halving or doubling the Gaussian changes the value at 100 K by 12%."]}}, "run_times": ["r²SCAN+rVV10 relaxation, perturbation theory and Allen–Feldman sums in our DFT code (123 atoms): 564 s on 16 vCPUs (AMD EPYC)."]}